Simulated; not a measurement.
{"formula": "MnGaAlSe4", "space_group": "I-4", "property": "band gap", "method": {"name": "HSE06, without phonons or spin–orbit coupling", "program": "dft", "known_error": "In our tests on eight chalcogenides of divalent manganese, HSE06 missed the measured gap by 0.3 eV on average, and was about 1 eV too narrow in the one oxide."}, "notes": ["Whether the gap is direct is judged in the zone of the magnetic cell, which is twice as large as the crystal's primitive cell and folds its bands.", "Excitations within a partly filled d shell can absorb light far below this gap.", "The remaining notes are on the crystal's structure and ground state.", "r²SCAN+rVV10 can choose the wrong magnetic order, or give one to a crystal that really has none."], "values": {"band_gap_eV": 2.97, "gap_type": "indirect", "least_direct_gap_eV": 3.01}, "structure": {"cell": {"a": 5.668, "c": 10.735}, "sites": [["Mn", "2a", 0, 0, 0], ["Ga", "2b", 0, 0, 0.5], ["Al", "2c", 0, 0.5, 0.25], ["Se", "8g", 0.2343, 0.2471, 0.6352]], "relaxed_in": "r²SCAN+rVV10", "starting_structure": "a calculated one from the Open Quantum Materials Database"}, "ground_state": {"method": "r²SCAN+rVV10", "program": "dft", "energy_above_hull_meV_per_atom": 0, "band_gap_eV": 2.2, "magnetic_order": "antiferromagnetic"}, "run_times": {"this_property": ["HSE06 single point with band energies (14 atoms, 24 k-points, bands at 7 k-points, spin-polarised): 99 s on 16 vCPUs (AMD EPYC)."]}}